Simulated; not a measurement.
{"material": "Pd(111) on MgSiN₂(010) (β-NaFeO₂ structure)", "family": "metal films on covalent crystals", "design": {"metal": "Pd(111)", "substrate": "MgSiN2(010)"}, "interface": "Pd(111) on MgSiN₂(010) (β-NaFeO₂ structure)", "metal_structure": "fcc", "model": "A clean film on a clean face, at 0 K. It is strained to a common cell with at least six of its atoms to a layer, and never to a smaller one or a multiple of that, even where the two lattices match, so it usually meets the face at many different sites. The work of adhesion is the work to part them, or twice the metal's surface energy if that is less. The contact angle follows from it by the Young–Dupré equation.", "method": "r²SCAN+rVV10 with PAW at 450 eV, in the DFT code. The learned potential PET-MAD searched for the face's reconstruction and the film's placing, and DFT relaxed the lowest that it found, with the ceramic's lower half held and the film's outer layers rigid. There is no dipole correction. Each material's crystal and surface energy, and an insulator's band edges, were calculated once beforehand, and aren't among this design's timed runs.", "check_against_measurements": {"summary": "This method failed its check. The work of adhesion was compared with published wetting, mostly read at second hand. Nearly all is of liquid drops, whose works were divided by 0.78, the median ratio of the liquids' measured tensions to the calculated surface energies. On 27 pairs, changes were 0.65 J/m² off, where 0.45 was allowed and predicting none gives 0.61, and the values were 0.7 J/m² too high on average, perhaps because the measured faces were oxidised. Changes of metal on one crystal were 0.44 off, against 0.70, and changes of crystal 0.92, against 0.36. The angle was not scored, and the height and the barrier are unchecked. Only six of the listed crystals were compared, and no film of Sb, Bi or a compound.", "properties": {}}, "known_limit": "The work to part is the strained film's, while the metal's surface energy is the unstrained one. The contact angle, the cap on the work of adhesion and any interface energy therefore mix the two, and may be biased where the strain changes the film's area by over 5%, as it does in this cell. The size of that bias wasn't calculated.", "work_of_adhesion_J_per_m2": 2.07, "work_to_part_J_per_m2": 2.07, "work_to_part_before_sides_relax_J_per_m2": 2.81, "work_to_part_by_PET_MAD_J_per_m2": 1.57, "given_back_as_sides_relax_J_per_m2": {"film": 0.19, "ceramic": 0.55}, "contact_angle_degrees": 84, "metal_surface_energy_J_per_m2": 1.89, "ceramic_surface_energy_mean_of_both_faces_J_per_m2": 2.35, "first_layer_above_highest_ceramic_atom_angstrom": 1.84, "first_layer_to_nearest_ceramic_atom": {"Pd–N": {"least_angstrom": 2.03, "mean_angstrom": 2.54, "film_atoms": 15, "film_atoms_near_the_least": 7, "near_means_within_angstrom": 0.35}, "Pd–Si": {"least_angstrom": 2.28, "mean_angstrom": 2.91, "film_atoms": 15, "film_atoms_near_the_least": 5, "near_means_within_angstrom": 0.35}, "Pd–Mg": {"least_angstrom": 2.47, "mean_angstrom": 2.96, "film_atoms": 15, "film_atoms_near_the_least": 8, "near_means_within_angstrom": 0.35}}, "in_the_top_angstrom_of_a_cell_of_the_bare_face": "2 N, 1 Mg and 1 Si", "area_angstrom2": 104.8, "film_principal_strains": [0.0677, -0.0021], "angle_as_laid_between_film_shortest_in_plane_bond_and_face_shortest_repeat_degrees": 14.8, "k_mesh": [3, 3, 1], "electron_barrier_with_HSE06_edges_eV": 3.37, "ceramic_HSE06_gap_on_its_mesh_eV": 5.58, "barrier_range_over_the_middle_atoms_eV": 0.3, "barrier_definition": "The bulk's HSE06 conduction edge, lined up on the electrostatic potential at the slab's middle atoms, less the slab's r²SCAN+rVV10 Fermi level. The range is the span of those atoms' line-ups. That span is between single sites of a thin, relaxed slab, and isn't the mean's error. In 173 test designs the innermost atoms alone moved the mean by at most about 0.25 eV.", "bulk_HSE06_and_r2SCAN_edges_seconds_on_16_CPUs": 57, "crystals": ["MgSiN₂ is indexed in Pna21, with a = 5.263 Å, b = 6.444 Å, c = 4.979 Å, as DFT relaxed it. It started from the Materials Project's entry mp-3677, which PET-MAD relaxed first."], "structure_relaxed_by_PET_MAD": {"cell_angstrom": [[9.957, 0.0, 0.0], [0.0, 10.526, 0.0], [0.0, 0.0, 31.213]], "elements": ["N", "N", "N", "N", "Si", "Si", "Si", "Si", "Mg", "Mg", "Mg", "Mg", "N", "N", "N", "N", "N", "N", "N", "N", "Mg", "Mg", "Mg", "Mg", "Si", "Si", "Si", "Si", "N", "N", "N", "N", "N", "N", "N", "N", "Si", "Si", "Si", "Si", "Mg", "Mg", "Mg", "Mg", "N", "N", "N", "N", "N", "N", "N", "N", "Mg", "Mg", "Mg", "Mg", "Si", "Si", "Si", "Si", "N", "N", "N", "N", "N", "N", "N", "N", "Si", "Si", "Si", "Si", "Mg", "Mg", "Mg", "Mg", "N", "N", "N", "N", "N", "N", "N", "N", "Mg", "Mg", "Mg", "Mg", "Si", "Si", "Si", "Si", "N", "N", "N", "N", "N", "N", "N", "N", "Si", "Si", "Si", "Si", "Mg", "Mg", "Mg", "Mg", "N", "N", "N", "N", "N", "N", "N", "N", "Mg", "Mg", "Mg", "Mg", "Si", "Si", "Si", "Si", "N", "N", "N", "N", "Pd", "Pd", "Pd", "Pd", "Pd", "Pd", "Pd", "Pd", "Pd", "Pd", "Pd", "Pd", "Pd", "Pd", "Pd", "Pd", "Pd", "Pd", "Pd", "Pd", "Pd", "Pd", "Pd", "Pd", "Pd", "Pd", "Pd", "Pd", "Pd", "Pd", "Pd", "Pd", "Pd", "Pd", "Pd", "Pd", "Pd", "Pd", "Pd", "Pd", "Pd", "Pd", "Pd", "Pd", "Pd", "Pd", "Pd", "Pd", "Pd", "Pd", "Pd", "Pd", "Pd", "Pd", "Pd", "Pd", "Pd", "Pd", "Pd", "Pd"], "positions_angstrom": [[2.018, 3.154, 5.5], [2.018, 8.417, 5.5], [6.996, 3.154, 5.5], [6.996, 8.417, 5.5], [2.571, 4.611, 5.992], [2.571, 9.874, 5.992], [7.55, 4.611, 5.992], [7.55, 9.874, 5.992], [4.971, 3.083, 5.652], [4.971, 8.346, 5.652], [9.95, 3.083, 5.652], [9.95, 8.346, 5.652], [4.196, 4.98, 5.897], [4.196, 10.244, 5.897], [9.175, 4.98, 5.897], [9.175, 10.244, 5.897], [1.711, 0.272, 7.119], [1.711, 5.535, 7.119], [6.69, 0.272, 7.119], [6.69, 5.535, 7.119], [2.439, 2.146, 7.232], [2.439, 7.409, 7.232], [7.418, 2.146, 7.232], [7.418, 7.409, 7.232], [9.936, 0.374, 7.292], [9.936, 5.637, 7.292], [4.957, 0.374, 7.292], [4.957, 5.637, 7.292], [4.533, 2.058, 7.475], [4.533, 7.321, 7.475], [9.512, 2.058, 7.475], [9.512, 7.321, 7.475], [4.533, 4.689, 8.716], [4.533, 9.952, 8.716], [9.511, 4.689, 8.716], [9.511, 9.952, 8.716], [0.003, 2.996, 8.892], [0.003, 8.259, 8.892], [4.982, 2.996, 8.892], [4.982, 8.259, 8.892], [2.423, 4.809, 8.953], [2.423, 10.072, 8.953], [7.402, 4.809, 8.953], [7.402, 10.072, 8.953], [1.733, 2.875, 9.087], [1.733, 8.138, 9.087], [6.712, 2.875, 9.087], [6.712, 8.138, 9.087], [4.22, 2.374, 10.322], [4.22, 7.638, 10.322], [9.198, 2.374, 10.322], [9.198, 7.638, 10.322], [4.919, 0.445, 10.502], [4.919, 5.708, 10.502], [9.898, 0.445, 10.502], [9.898, 5.708, 10.502], [2.49, 2.261, 10.52], [2.49, 7.524, 10.52], [7.469, 2.261, 10.52], [7.469, 7.524, 10.52], [2.043, 0.573, 10.713], [2.043, 5.836, 10.713], [7.022, 0.573, 10.713], [7.022, 5.836, 10.713], [2.05, 3.201, 11.935], [2.046, 8.465, 11.937], [7.025, 3.207, 11.933], [7.026, 8.473, 11.935], [2.487, 4.889, 12.131], [2.492, 10.157, 12.123], [7.465, 4.895, 12.141], [7.472, 10.165, 12.128], [4.917, 3.076, 12.146], [4.909, 8.341, 12.145], [9.899, 3.074, 12.147], [9.883, 8.334, 12.154], [4.215, 5.013, 12.32], [4.22, 10.284, 12.311], [9.192, 5.004, 12.34], [9.2, 10.28, 12.31], [1.732, 0.249, 13.545], [1.718, 5.492, 13.566], [6.719, 0.274, 13.55], [6.705, 5.512, 13.575], [2.428, 2.182, 13.742], [2.409, 7.421, 13.729], [7.422, 2.217, 13.746], [7.387, 7.45, 13.732], [0.005, 0.375, 13.735], [-0.01, 5.609, 13.778], [4.992, 0.382, 13.733], [4.975, 5.627, 13.75], [4.549, 2.067, 13.96], [4.52, 7.315, 13.948], [9.54, 2.07, 13.956], [9.487, 7.296, 13.964], [4.51, 4.685, 15.149], [4.525, 9.947, 15.109], [9.528, 4.683, 15.224], [9.494, 9.936, 15.11], [9.975, 2.984, 15.408], [9.904, 8.27, 15.359], [5.005, 3.024, 15.366], [4.964, 8.289, 15.341], [2.411, 4.767, 15.394], [2.454, 9.998, 15.321], [7.411, 4.87, 15.474], [7.42, 10.068, 15.374], [1.742, 2.862, 15.608], [1.665, 8.119, 15.576], [6.73, 2.961, 15.572], [6.675, 8.17, 15.559], [4.244, 2.355, 16.772], [4.153, 7.68, 16.734], [9.216, 2.255, 16.769], [9.111, 7.709, 16.798], [4.891, 0.369, 16.917], [4.752, 5.708, 16.916], [9.947, 0.302, 16.911], [9.931, 5.738, 17.02], [2.539, 2.085, 16.919], [2.475, 7.43, 16.915], [7.504, 2.188, 16.91], [7.397, 7.52, 16.989], [2.089, 0.438, 17.032], [2.102, 5.774, 17.157], [6.933, 0.595, 17.025], [6.914, 5.886, 17.238], [11.808, 10.123, 18.92], [9.189, 8.992, 18.767], [16.508, 8.411, 19.002], [13.885, 8.031, 18.933], [12.267, 12.88, 19.181], [9.644, 12.161, 19.062], [7.129, 11.038, 19.046], [14.41, 10.702, 19.365], [13.003, 15.592, 18.964], [10.351, 14.805, 19.216], [7.61, 13.948, 18.942], [14.855, 13.429, 18.805], [11.224, 7.239, 19.034], [8.458, 16.754, 19.19], [15.836, 16.107, 19.113], [13.279, 9.316, 21.288], [10.666, 8.746, 21.169], [8.038, 7.978, 21.282], [15.322, 7.254, 21.263], [13.906, 12.289, 21.355], [11.273, 11.497, 21.295], [8.682, 10.73, 21.213], [16.008, 10.02, 21.337], [14.608, 14.992, 21.161], [11.964, 14.382, 21.356], [9.253, 13.583, 21.337], [16.548, 12.822, 21.201], [12.689, 17.132, 21.264], [10.017, 16.474, 21.31], [7.338, 15.613, 21.348], [14.858, 8.856, 23.467], [12.203, 8.155, 23.467], [9.548, 7.453, 23.467], [6.892, 6.751, 23.467], [15.522, 11.664, 23.467], [12.867, 10.962, 23.467], [10.212, 10.26, 23.467], [7.556, 9.558, 23.467], [16.186, 14.47, 23.467], [13.531, 13.769, 23.467], [10.875, 13.067, 23.467], [8.22, 12.365, 23.467], [14.194, 16.576, 23.467], [11.539, 15.874, 23.467], [8.884, 15.172, 23.467], [11.76, 9.792, 25.713], [9.105, 9.09, 25.713], [16.407, 8.389, 25.713], [13.752, 7.687, 25.713], [12.424, 12.599, 25.713], [9.769, 11.897, 25.713], [7.114, 11.196, 25.713], [14.416, 10.494, 25.713], [13.088, 15.406, 25.713], [10.433, 14.704, 25.713], [7.777, 14.003, 25.713], [15.08, 13.301, 25.713], [11.097, 6.985, 25.713], [8.441, 16.81, 25.713], [15.743, 16.108, 25.713]]}, "structure_relaxed_by_DFT": {"cell_angstrom": [[9.957, 0.0, 0.0], [0.0, 10.526, 0.0], [0.0, 0.0, 31.213]], "elements": ["N", "N", "N", "N", "Si", "Si", "Si", "Si", "Mg", "Mg", "Mg", "Mg", "N", "N", "N", "N", "N", "N", "N", "N", "Mg", "Mg", "Mg", "Mg", "Si", "Si", "Si", "Si", "N", "N", "N", "N", "N", "N", "N", "N", "Si", "Si", "Si", "Si", "Mg", "Mg", "Mg", "Mg", "N", "N", "N", "N", "N", "N", "N", "N", "Mg", "Mg", "Mg", "Mg", "Si", "Si", "Si", "Si", "N", "N", "N", "N", "N", "N", "N", "N", "Si", "Si", "Si", "Si", "Mg", "Mg", "Mg", "Mg", "N", "N", "N", "N", "N", "N", "N", "N", "Mg", "Mg", "Mg", "Mg", "Si", "Si", "Si", "Si", "N", "N", "N", "N", "N", "N", "N", "N", "Si", "Si", "Si", "Si", "Mg", "Mg", "Mg", "Mg", "N", "N", "N", "N", "N", "N", "N", "N", "Mg", "Mg", "Mg", "Mg", "Si", "Si", "Si", "Si", "N", "N", "N", "N", "Pd", "Pd", "Pd", "Pd", "Pd", "Pd", "Pd", "Pd", "Pd", "Pd", "Pd", "Pd", "Pd", "Pd", "Pd", "Pd", "Pd", "Pd", "Pd", "Pd", "Pd", "Pd", "Pd", "Pd", "Pd", "Pd", "Pd", "Pd", "Pd", "Pd", "Pd", "Pd", "Pd", "Pd", "Pd", "Pd", "Pd", "Pd", "Pd", "Pd", "Pd", "Pd", "Pd", "Pd", "Pd", "Pd", "Pd", "Pd", "Pd", "Pd", "Pd", "Pd", "Pd", "Pd", "Pd", "Pd", "Pd", "Pd", "Pd", "Pd"], "positions_angstrom": [[2.018, 3.154, 5.5], [2.018, 8.417, 5.5], [6.996, 3.154, 5.5], [6.996, 8.417, 5.5], [2.571, 4.611, 5.992], [2.571, 9.874, 5.992], [7.55, 4.611, 5.992], [7.55, 9.874, 5.992], [4.971, 3.083, 5.652], [4.971, 8.346, 5.652], [9.95, 3.083, 5.652], [9.95, 8.346, 5.652], [4.196, 4.98, 5.897], [4.196, 10.244, 5.897], [9.175, 4.98, 5.897], [9.175, 10.244, 5.897], [1.711, 0.272, 7.119], [1.711, 5.535, 7.119], [6.69, 0.272, 7.119], [6.69, 5.535, 7.119], [2.439, 2.146, 7.232], [2.439, 7.409, 7.232], [7.418, 2.146, 7.232], [7.418, 7.409, 7.232], [9.936, 0.374, 7.292], [9.936, 5.637, 7.292], [4.957, 0.374, 7.292], [4.957, 5.637, 7.292], [4.533, 2.058, 7.475], [4.533, 7.321, 7.475], [9.512, 2.058, 7.475], [9.512, 7.321, 7.475], [4.533, 4.689, 8.716], [4.533, 9.952, 8.716], [9.511, 4.689, 8.716], [9.511, 9.952, 8.716], [0.003, 2.996, 8.892], [0.003, 8.259, 8.892], [4.982, 2.996, 8.892], [4.982, 8.259, 8.892], [2.423, 4.809, 8.953], [2.423, 10.072, 8.953], [7.402, 4.809, 8.953], [7.402, 10.072, 8.953], [1.733, 2.875, 9.087], [1.733, 8.138, 9.087], [6.712, 2.875, 9.087], [6.712, 8.138, 9.087], [4.22, 2.374, 10.322], [4.22, 7.638, 10.322], [9.198, 2.374, 10.322], [9.198, 7.638, 10.322], [4.919, 0.445, 10.502], [4.919, 5.708, 10.502], [9.898, 0.445, 10.502], [9.898, 5.708, 10.502], [2.49, 2.261, 10.52], [2.49, 7.524, 10.52], [7.469, 2.261, 10.52], [7.469, 7.524, 10.52], [2.043, 0.573, 10.713], [2.043, 5.836, 10.713], [7.022, 0.573, 10.713], [7.022, 5.836, 10.713], [2.048, 3.2, 11.937], [2.042, 8.463, 11.94], [7.022, 3.207, 11.934], [7.022, 8.471, 11.936], [2.487, 4.89, 12.127], [2.492, 10.155, 12.121], [7.465, 4.896, 12.136], [7.471, 10.163, 12.126], [4.919, 3.079, 12.136], [4.91, 8.341, 12.138], [9.9, 3.073, 12.138], [9.884, 8.332, 12.148], [4.217, 5.014, 12.312], [4.222, 10.28, 12.307], [9.195, 5.0, 12.333], [9.201, 10.275, 12.306], [1.733, 0.25, 13.544], [1.718, 5.498, 13.56], [6.719, 0.274, 13.547], [6.706, 5.52, 13.566], [2.436, 2.177, 13.732], [2.411, 7.422, 13.729], [7.424, 2.211, 13.736], [7.385, 7.454, 13.732], [0.004, 0.37, 13.728], [-0.011, 5.609, 13.767], [4.991, 0.381, 13.726], [4.975, 5.632, 13.738], [4.551, 2.068, 13.946], [4.518, 7.318, 13.943], [9.533, 2.064, 13.946], [9.48, 7.293, 13.956], [4.5, 4.684, 15.124], [4.512, 9.952, 15.1], [9.521, 4.678, 15.204], [9.487, 9.929, 15.099], [9.976, 2.982, 15.387], [9.898, 8.263, 15.352], [5.008, 3.03, 15.346], [4.959, 8.295, 15.335], [2.415, 4.767, 15.374], [2.451, 9.991, 15.313], [7.41, 4.871, 15.45], [7.42, 10.074, 15.366], [1.744, 2.87, 15.575], [1.658, 8.12, 15.56], [6.734, 2.97, 15.544], [6.671, 8.188, 15.545], [4.245, 2.364, 16.749], [4.135, 7.679, 16.721], [9.217, 2.231, 16.739], [9.101, 7.692, 16.789], [4.885, 0.382, 16.9], [4.755, 5.708, 16.883], [9.955, 0.288, 16.89], [9.925, 5.712, 16.998], [2.54, 2.103, 16.895], [2.453, 7.435, 16.918], [7.499, 2.213, 16.899], [7.38, 7.52, 16.977], [2.089, 0.455, 17.008], [2.09, 5.767, 17.126], [6.92, 0.616, 16.993], [6.865, 5.889, 17.165], [11.783, 10.129, 18.886], [9.162, 9.06, 18.759], [16.502, 8.444, 18.97], [13.882, 7.996, 18.902], [12.258, 12.896, 19.144], [9.622, 12.221, 18.982], [7.087, 11.092, 19.011], [14.37, 10.67, 19.34], [13.003, 15.602, 18.916], [10.346, 14.854, 19.194], [7.617, 14.008, 18.899], [14.87, 13.399, 18.778], [11.196, 7.288, 18.992], [8.465, 16.82, 19.163], [15.862, 16.101, 19.065], [13.267, 9.304, 21.24], [10.657, 8.764, 21.148], [8.034, 8.009, 21.237], [15.322, 7.253, 21.207], [13.919, 12.3, 21.286], [11.276, 11.505, 21.234], [8.685, 10.754, 21.131], [15.998, 10.033, 21.279], [14.622, 15.006, 21.12], [11.983, 14.391, 21.294], [9.264, 13.589, 21.28], [16.555, 12.846, 21.148], [12.684, 17.13, 21.191], [10.03, 16.49, 21.27], [7.361, 15.628, 21.283], [14.868, 8.84, 23.394], [12.212, 8.138, 23.394], [9.557, 7.437, 23.394], [6.902, 6.735, 23.394], [15.532, 11.647, 23.394], [12.876, 10.945, 23.394], [10.221, 10.244, 23.394], [7.566, 9.542, 23.394], [16.195, 14.454, 23.394], [13.54, 13.752, 23.394], [10.885, 13.051, 23.394], [8.229, 12.349, 23.394], [14.204, 16.559, 23.394], [11.548, 15.858, 23.394], [8.893, 15.156, 23.394], [11.77, 9.776, 25.641], [9.114, 9.074, 25.641], [16.417, 8.372, 25.641], [13.761, 7.67, 25.641], [12.434, 12.583, 25.641], [9.778, 11.881, 25.641], [7.123, 11.179, 25.641], [14.425, 10.478, 25.641], [13.097, 15.39, 25.641], [10.442, 14.688, 25.641], [7.787, 13.986, 25.641], [15.089, 13.284, 25.641], [11.106, 6.969, 25.641], [8.451, 16.793, 25.641], [15.753, 16.092, 25.641]]}, "run_times": ["search of a film's placings with PET-MAD (188 atoms): 173 s on 16 vCPUs (AMD EPYC).", "r²SCAN+rVV10 relaxation of a slab, 5 runs (60 to 188 atoms): 151 to 618 s each on 16 vCPUs (AMD EPYC, Intel Xeon).", "r²SCAN+rVV10 levels of a slab (188 atoms): 225 s on 16 vCPUs (AMD EPYC)."]}